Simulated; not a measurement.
{"formula": "Na8I3Br4", "space_group": "C2/m", "property": "orbital make-up of the electronic states", "method": {"name": "r²SCAN+rVV10, with Löwdin's projections of the states", "program": "our DFT code", "known_error": "In our tests on 61 crystals, our DFT code and VASP agreed within 0.05 eV on a centre and 1 point on a share nine times in ten, but another choice of orbitals often changes a share by 10 to 60% of itself, and typically moves a centre by 0.1 eV, or by 0.3 for an early metal's d and 0.7 for a metal's p."}, "notes": ["Our DFT code projects the states on free atoms' orbitals, made orthogonal by Löwdin's method, and our own script averages over energy, so counts and shares are approximate.", "A shell's centre is the mean energy of the middle 80% of its filled states, over all its element's atoms, and its marks are the means around their 10% and 90% points. Its count includes its share of the bonds, so a formally empty shell has one too.", "Energies are from the Fermi level, and states are counted down to −17 eV. A shell may have gaps between its marks, so its centre is a mean and needn't be a level. Weight in a distant band can pull a mark far out, and the centre too.", "Densities of states are of both spins, and are converged to about 5%, except beside narrow peaks and in dips. Those at the Fermi level are averaged over about 0.1 eV, so beside a steep edge they take in its tail.", "These states are calculated without spin–orbit coupling, which would split Br 4p and I 5p.", "The remaining notes are on the crystal's structure and ground state.", "Without a U, r²SCAN+rVV10 can turn an insulating oxide or halide with moments into a metal.", "r²SCAN+rVV10 can give a metal moments that are too large, or that the real one lacks, and can choose the wrong order."], "caution": "Some of these results are doubtful; see the notes after them.", "values": {"filled_shells": {"I 5p": {"electrons_per_atom": 5.7, "centre_eV": -4.82, "lower_mark_eV": -5.8, "upper_mark_eV": -4.1}, "Br 4p": {"electrons_per_atom": 5.7, "centre_eV": -5.17, "lower_mark_eV": -5.9, "upper_mark_eV": -4.4}}, "states_at_the_fermi_level_per_eV_per_atom": 0.07, "mean_states_per_eV_per_atom_in_ranges_from_the_fermi_level": {"−1.5 to 0 eV": 0.044, "−0.3 to 0 eV": 0.12, "0 to 0.3 eV": 0.034, "0 to 1.5 eV": 0.065}, "shares_at_the_fermi_level_percent": {"I 5p": 7, "Br 4p": 5, "the rest": 88}, "states_at_the_fermi_level_per_eV_per_atom_of_its_element": {"I 5p": 0.024, "Br 4p": 0.012}}, "structure": {"cell": {"a": 12.231, "b": 12.257, "c": 8.643, "beta": 134.83}, "sites": [["Na", "4g", 0, 0.257, 0], ["Na", "4h", 0, 0.2507, 0.5], ["Na", "4i", 0.2563, 0, 0.0001], ["Na", "4i", 0.2579, 0, 0.5139], ["I", "2a", 0, 0, 0], ["I", "4f", 0.25, 0.25, 0.5], ["Br", "2b", 0, 0.5, 0], ["Br", "2d", 0, 0.5, 0.5], ["Br", "4e", 0.25, 0.25, 0]], "relaxed_in": "r²SCAN+rVV10", "starting_structure": "a calculated one from the Alexandria database"}, "ground_state": {"method": "r²SCAN+rVV10", "program": "our DFT code", "energy_above_hull_meV_per_atom": 75, "magnetic_order": "ferromagnetic", "kind_of_order_is_decided_in_this_method": false}, "notes_on_the_results": {"notes": ["Within 1.5 eV of the Fermi level the density of states, per eV and atom and averaged over about 0.1 eV, is highest (0.23) at the upper end of that range. Unaveraged, it is under 0.002, as in a gap or a very light band, from about −3.87 to −1.07 eV.", "The rest of the states lies in shells that aren't named, such as most elements' outer s, or in no orbital, as between the atoms. At the Fermi level it is so large that the named shells are a poor description. Most metals' empty p shells aren't projected on, so their neighbours' counts and shares take in part of that weight.", "The remaining notes are on the crystal's structure and ground state.", "The magnetic order is undecided, since no order with opposed spins was tried."]}, "run_times": {"this_property": ["Our DFT code, r²SCAN+rVV10 single point with density of states (15 atoms, 150 k-points, 1,100-point k-mesh for the density of states, spin-polarised): 3.6 min on 16 vCPUs (Intel Xeon)."]}}